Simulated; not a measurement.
{"formula": "Na3Mo(PO4)2", "space_group": "P-3m1", "property": "refractive index and optical absorption", "method": {"name": "r²SCAN+U by independent particles, moved to HSE06's gap, without excitons, local fields, phonons or spin–orbit coupling", "program": "our DFT code", "known_error": "We have no test on magnets, and in our tests on 54 other crystals with direct gaps over 1.2 eV, it missed the refractive index measured below the gap by 3% on average."}, "notes": ["In a magnet one shift for all transitions is crude, and those within an ion's own shell, which colour many such crystals, are missing.", "The onsets share the error of HSE06's gap. In our one test on a magnet of a 4d or 5d metal HSE06's gap was about 2 eV wider than the measured one, and in 44 magnetic insulators of 3d metals it missed by 0.7 eV on average.", "The remaining notes are on the crystal's structure and ground state.", "In r²SCAN+U, our DFT code puts Mo₂O₃, of which our lists have no measured sample, 0.2 eV per Mo below a mixture of Mo and MoO₂, with the metal at its fitted energy. VASP, whose U acts on other orbitals, puts it 0.1 eV above. So the energy of a reaction in which trivalent Mo changes its valence is unsure by a few tenths of an eV per Mo, which can bear on the energy above the hull.", "The gap in r²SCAN+U may be too narrow, but a U on Mo or W can also open a gap in a crystal that is really a metal.", "r²SCAN+U can choose the wrong magnetic order, or give one to a crystal that really has none."], "caution": "Some of these results are doubtful; see the notes after them.", "structure": {"cell": {"a": 5.357, "c": 6.764}, "sites": [["Na", "1a", 0, 0, 0], ["Na", "2d", "1/3", "2/3", 0.3138], ["Mo", "1b", 0, 0, 0.5], ["P", "2d", "1/3", "2/3", 0.7766], ["O", "2d", "1/3", "2/3", 0.9966], ["O", "6i", 0.1779, 0.8221, 0.6917]], "relaxed_in": "r²SCAN+U (U = 2.7 eV on Mo)", "starting_structure": "a calculated one from the Alexandria database"}, "values": {"refractive_index_at_long_wavelengths": 1.73, "electronic_permittivity": 2.98, "refractive_index_at_589_nm": 1.76, "refractive_index_at_589_nm_by_polarisation": {"across c": 1.75, "along c": 1.77}, "birefringence_at_long_wavelengths": 0.019, "birefringence_at_589_nm": 0.019, "abbe_number": 33, "onset_of_direct_absorption_at_1_per_μm_eV": 4.03, "onset_above_band_gap_eV": 0.47, "onset_of_direct_absorption_at_10_per_μm_eV": 4.19, "direct_absorption_at_589_nm_per_μm": 0, "efficiency_of_an_ideal_solar_cell_0.5_μm_thick_by_direct_absorption_percent": 0.1}, "ground_state": {"method": "r²SCAN+U", "program": "our DFT code", "energy_above_hull_meV_per_atom": 24, "magnetic_order": "antiferromagnetic"}, "notes_on_the_results": {"notes": ["Every transition is moved down by 0.33 eV, which makes the least direct gap 3.80 eV, as in HSE06. The band gap in HSE06 is 3.56 eV, and without phonons nothing is absorbed between the two.", "The transition across r²SCAN+U's least direct gap is forbidden or nearly so: its Kane energy 2|p|²/m is under 0.01 eV. The first transition at that point whose mean Kane energy is 1 eV or more lies 1.90 eV higher.", "Some polarisation reaches 1 per μm at 3.99 eV, but from 4.56 to 4.88 eV none does, and only at 5.06 eV do they all. By axis, it is first reached at 4.02 eV across c and 5.01 eV along c. In between, the strongest absorption falls back to 0.48 per μm, at 4.84 eV.", "Up to 11 eV, the mean ε₂, smoothed by 0.1 eV, has peaks of 0.70 at 4.2 eV, 1.7 at 5.5 eV, 2.0 at 7.5 eV and 3.5 at 10.7 eV.", "The order of its spins splits polarisations that the given structure makes alike, so the spread of the onsets is unsure, and the birefringence may owe something to that order.", "A weaker band lies below the main absorption, and the onset at 1 per μm may be either's.", "HSE06 can hold up moments and open a false gap in a compound of a 4d or 5d metal that is really a metal, as many ruthenates and molybdates are.", "The remaining notes are on the crystal's structure and ground state.", "A non-collinear magnetic order, of which none was calculated, is likely to be lower."]}, "run_times": {"this_property": ["Our DFT code, HSE06 single point with band energies (28 atoms, 18 k-points, bands at 9 k-points, spin-polarised): 38 s on 16 vCPUs (AMD EPYC).", "Our DFT code, PBEsol+U single point (28 atoms, 8 k-points, spin-polarised): 8 s on 4 vCPUs (Intel Xeon).", "Our DFT code, HSE06 single point (28 atoms, 18 k-points, spin-polarised): 28 s on 16 vCPUs (Intel Xeon).", "Our DFT code, r²SCAN+U single point with independent-particle optics (28 atoms, 144 k-points, 185 bands, k·p interpolation between the k-points, spin-polarised): 97 s on 16 vCPUs (Intel Xeon).", "Our DFT code, r²SCAN+U single point with independent-particle optics (28 atoms, 144 k-points, 1 k-point for the optics, 56 empty bands, spin-polarised): 47 s on 16 vCPUs (Intel Xeon).", "Together these used 57 vCPU-minutes."]}}